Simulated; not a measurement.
{"formula": "MgAg6Ga4", "space_group": "P-6m2", "property": "relaxed structure and formation energy", "method": {"name": "r²SCAN", "program": "dft", "known_error": "On alloys and other crystals with few anions or none in our tests, it missed measured formation enthalpies by 0.05 eV per atom and volumes by 1.5% on average. Its competing phases and elements may have used any of our builds. Put on one zero, their energies agreed within 0.13 meV per atom in nine of ten, but about one magnetic run in fifty ended in another state."}, "notes": ["A learned potential took the relaxation's first steps, and DFT finished it. No distortion of lower symmetry was looked for, except any that an order of spins or orbitals brings, so the crystal may be unstable against one.", "The hull is built from a list of measured and predicted phases of these elements, in the same method. Most of those were relaxed by a learned potential and then loosely by DFT, which in a few left the potential's cell as it was.", "In our tests the cohesive energies of 22 transition metals missed by 0.4 eV per atom on average, and a compound carries its elements' errors in proportion.", "The states at the Fermi level are averaged over about 0.1 eV.", "A label such as Ag1 counts that element's sites, in the structure's order.", "The formation energy is relative to hcp Mg, fcc Ag and α-Ga.", "Our list of phases has no other structure of this formula, so none was compared."], "structure": {"cell": {"a": 8.745, "c": 2.924}, "sites": [["Mg", "1a", 0, 0, 0], ["Ag", "3j", 0.5155, 0.4845, 0], ["Ag", "3k", 0.173, 0.827, 0.5], ["Ga", "1c", "1/3", "2/3", 0], ["Ga", "3k", 0.8192, 0.1808, 0.5]], "relaxed_in": "r²SCAN", "before_relaxation": {"source": "a calculated one from the Alexandria database", "space_group": "P-6m2", "cell": {"a": 8.85, "c": 2.956}, "sites": [["Mg", "1a", 0, 0, 0], ["Ag", "3j", 0.5138, 0.4862, 0], ["Ag", "3k", 0.1705, 0.8295, 0.5], ["Ga", "1c", "1/3", "2/3", 0], ["Ga", "3k", 0.8167, 0.1833, 0.5]]}}, "values": {"formation_energy_eV_per_atom": -0.014, "energy_above_hull_meV_per_atom": 40, "cohesive_energy_eV_per_atom": 2.77, "band_gap_eV": 0.0, "states_at_fermi_level_per_eV_per_atom": 0.3, "unenhanced_sommerfeld_coefficient_mJ_per_K2_per_mol_of_atoms": 0.7, "density_g_per_cm3": 8.15, "volume_Å3_per_atom": 17.6, "magnetic_order": "none", "dimensions_of_bonding": 3, "is_polar": false, "nearest_neighbours_Å": {"Ag–Ga": 2.68, "Mg–Mg": 2.92}, "neighbours": {"Mg": "2 Mg at 2.92 Å, 6 Ag at 3.00 Å and 6 Ga at 3.10 Å", "Ag1": "5 Ga (4 at 2.73 and 1 at 2.76 Å) and 6 Ag (2 at 2.92 and 4 at 2.99 Å)", "Ag2": "4 Ga (2 at 2.68 and 2 at 2.83 Å), 6 Ag (2 at 2.92 and 4 at 2.99 Å) and 2 Mg at 3.00 Å [anticuboctahedron]", "Ga1": "9 Ag (3 at 2.76 and 6 at 2.83 Å) and 2 Ga at 2.92 Å", "Ga2": "6 Ag (2 at 2.68 and 4 at 2.73 Å), 2 Ga at 2.92 Å and 2 Mg at 3.10 Å"}, "lowest_mixture_of_other_formulas": [{"formula": "Ag7Ga2", "space_group": "P-62m", "share_of_atoms": 0.675, "formation_energy_eV_per_atom": -0.014, "structure_is_by_analogy": true}, {"formula": "Mg2Ga5", "space_group": "I4/mmm", "share_of_atoms": 0.294, "formation_energy_eV_per_atom": -0.137, "structure_is_from": "the Materials Project"}, {"formula": "Mg2Ag6Ga", "space_group": "P4_2/mnm", "share_of_atoms": 0.031, "formation_energy_eV_per_atom": -0.114, "structure_is_from": "Alexandria"}], "energy_above_that_mixture_meV_per_atom": 40}, "notes_on_the_results": {"notes": ["No lower state came from starting with parallel spins."]}, "run_times": {"relaxation_and_ground_state": ["The learned potential PET-MAD, first guess at the structure, which DFT may not use (11 atoms): 14 s on 4 vCPUs (AMD EPYC).", "r²SCAN single point, 5 runs (11 atoms): from 20 s (192 k-points, light settings) to 52 s (612 k-points) on 4 vCPUs (Intel Xeon), summing to 3.0 min.", "r²SCAN relaxation, 2 runs (11 atoms, 5 steps): 7 s (325 k-points) and 11 s (612 k-points) on 16 vCPUs (AMD EPYC).", "r²SCAN single point with band energies (11 atoms, 325 k-points, bands at 128 k-points): 17 s on 16 vCPUs (AMD EPYC).", "Together these used 22 vCPU-minutes."]}}